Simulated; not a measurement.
{"property": "capture of carriers at a defect's level", "host": "wurtzite AlN", "formula": "AlN", "space_group": "P6_3mc", "defect": "Ti on a site of Al next to an interstitial H", "symbol": "Ti_Al–H_i", "level": "(0/-1)", "series": ["Capture at the levels of Ti_Al–H_i in wurtzite AlN", "Capture at the (0/-1) level of Ti_Al in wurtzite AlN, alone and with a neighbouring defect", "Capture at the (0/-1) level of H_i in wurtzite AlN, alone and with a neighbouring defect"], "method": "Every value is calculated by DFT, and not measured, in our plane-wave PAW DFT code. Each is under its method's name: the screened hybrid HSE06; DD-r²SCAN, which is r²SCAN with a share of 1/ε∞ = 0.236 of unscreened exact exchange; the middle-range hybrid HISS; or plain r²SCAN, whose gap is too narrow. The cell has 160 sites, on r²SCAN's lattice, with one mean-value k-point and smooth cutoffs centred on 480 eV (HSE06 and HISS) and 510 eV (DD-r²SCAN and r²SCAN). Each charge's start came from a search of many sites, shapes and spins in r²SCAN and HSE06, on an earlier build. HSE06 relaxed those starts. To find two states that a downhill path joins, one charge's structure is then given the other charge and relaxed. Each method relaxed both states at those spins, and followed each along the line through the minima, with closed shells kept unpolarised. Lower electronic states were searched for at both minima's structures, and not at the other points. The points take a looser SCF tolerance than the default, which moved a test's energy by under 0.2 meV. Where the carrier leaves its orbital on the defect, the difference of the two curves is extended as a straight line. Levels have Kumagai and Oba's correction (Phys. Rev. B 89, 195205), and count from that method's own band edges. The ions beyond the cell are added, as a second vibration that a point charge displaces, to the relaxation energies, Huang–Rhys factors, light, barriers and cross-sections. Cross-sections follow Alkauskas, Yan and Van de Walle (Phys. Rev. B 90, 075202), on each method's anharmonic curves. All take HSE06's electron–phonon coupling with the bands within 26 meV of the edge, uncorrected for the cell's charge, and a point charge's Sommerfeld factor at HSE06's harmonic mean mass. That analysis is by our own code. There is no spin–orbit coupling, dispersion term, vibrational entropy or narrowing of the gap by vibrations.", "lab_check": {"result": "This kind missed most of the marks that were set before it was compared with measurements. Only its levels passed. The figures are HSE06's, mostly for Si, Ge and GaN, and no gate oxide or silicon nitride was checked.", "levels": "Passed in HSE06 and DD-r²SCAN, and missed in the other two. 55 of 57 were found, and missed by 0.13 eV on average (10% of the gap), and by up to 0.67. DD-r²SCAN's missed by 0.13, HISS's by 0.18 and r²SCAN's by 0.28. Differences within a host missed by 0.14 eV, which is 90% of their mean size, though those over 0.2 eV had the right sign in 93% of pairs. The only three in oxides (Ga₂O₃ and ZnO) were all about 0.4 eV too shallow (34 to 71% of their depth). HSE06's gaps of GaN and AlN are 8% too narrow, and the other hybrids' 5 to 16% too wide. Oxides' gaps may be further off.", "relaxation_energies": "Missed. 20 were too large by 0.17 eV on average (53% of the measured mean), as an offset and not a factor, and the other hybrids' were larger still. In GaN about 0.07 eV of that comes from how the measured ones are defined. Changes within a host were good to 28%, and those over 0.1 eV had the right sign in 96% of pairs. Ten phonon energies were 37% too low, largely as they leave out the ions beyond the cell.", "light": "Missed. All 16 energies were too low, by 0.45 eV on average (17%; DD-r²SCAN's missed by 12% and HISS's by 11%) and by up to 1.3 in ZnO, though changes over 0.2 eV within a host all had the right sign. Ten widths in GaN were within 11% on average, but their order was unreliable.", "cross_sections": "Missed badly. 30 of 44 got a value. The 16 that release under three times their relaxation energy were off by a median factor of 10, and by up to 10⁵. The other 14 were off by a median factor of about 6,000, and by up to 10¹⁰ or more, nearly all too low, as were all 7 at attractive centres.", "barriers": "Missed. The cross-sections' own had a value for only 11, which missed by 0.02 eV on average, or as much as their size. Of the 16 classical barriers on the curves, 8 were under 0.1 eV, and the rest were 0.12 to 2.3 eV. So a high barrier or a small cross-section here doesn't show that the real capture is slow."}, "known_error": "A random sample, of 69 levels of 25 defects, was repeated in HSE06 in a cell about twice as large, at one k-point. In gaps over 2 eV the levels moved by 0.3% of the gap on average, the relaxation energies by 1.5% of their mean and the barriers by 5% of theirs. In narrower gaps those were 1.3%, 7% and 27%, the last mostly in a few cases. Cross-sections typically moved under twofold, but at worst by over 10⁵ (in Ge). By the later, fuller set of those repeats, about one in nine distances between the minima, and one in seven Huang–Rhys factors, moved by 10% or more. Searching 26 crossings in all coordinates changed their barriers by about 20% of their mean, and lowered 5 by over 0.1 eV. In a small cell, VASP's HSE06 repeated 172 sums of the two relaxation energies to 0.3% of their mean in the wider gaps, and to 0.5% in the narrower. In one more it ended in another electronic state, and was 55% higher. A barrier that rests on an extended curve is rough. Searching 61 defects again, with three times the random moves, found a lower state at 7 of their 183 stable charges (4%).", "definitions": "Q is the mass-weighted distance along the straight line from the higher charge's minimum (x = 0) to the lower's (x = 1). A charge's relaxation energy is its energy at the other's structure above its own minimum. Its phonon energy is from the cell's curvature along Q about that minimum, and its Huang–Rhys factor counts the phonons in its relaxation. A barrier on the curves is the least classical energy at which the two states meet, with the carrier at its band's edge. Tunnelling or a crossing off the line can make a real activation energy far lower, and a repulsive centre's field adds to it. Marcus's is (released − λ)²/4λ, for the mean relaxation energy λ, where the two are within twofold. A capture is inverted if it releases more than the final charge's relaxation energy. Light's energies are vertical ones, between the level and that band's edge. They're given where they lie in the gap and both charges keep the carrier on the defect, and don't show that it glows. A width is at half height, for a Gaussian. It takes one vibration along the line for all those in the cell, and so is narrower than they would give wherever soft and stiff ones both take part. A cross-section is for direct capture by many phonons alone, into one final structure, and is the coefficient over √(3kT/m), with the density-of-states mass. It leaves out capture through excited or hydrogen-like states, other vibrations, Auger capture and light, so a real one can be far larger. The carrier is taken to be in its band, though many oxides trap holes by themselves. A host's atom between the sites, with an empty site beside it, has sometimes just swung aside by about 1 Å, with its bonds whole. A small v is a vacancy.", "band_gap_eV": {"HSE06": 5.59, "DD-r²SCAN": 6.65, "HISS": 6.62, "r²SCAN": 4.91}, "level_above_valence_band_eV": {"HSE06": 4.15, "DD-r²SCAN": 4.54, "HISS": 4.31, "r²SCAN": 3.82}, "distance_between_the_minima_u½Å": {"HSE06": 0.87, "DD-r²SCAN": 0.89, "HISS": 0.89, "r²SCAN": 0.86}, "longest_move_of_an_atom_Å": {"HSE06": 0.09, "DD-r²SCAN": 0.09, "HISS": 0.09, "r²SCAN": 0.09}, "part_of_each_relaxation_energy_from_ions_beyond_the_cell_eV": 0.2, "states": [{"charge": 0, "net_spin_μB": 0, "structure_in_HSE06": "One H lies between the sites, with 1 Ti at 1.71 Å, 2 Al at 1.85 Å and 1 N at 2.21 Å. One Ti lies on a 4-fold site of Al, with 1 H at 1.71 Å and 4 N at 1.93 to 2.04 Å. Those two atoms are 1.71 Å apart.", "relaxation_energy_eV": {"HSE06": 0.77, "DD-r²SCAN": 0.8, "HISS": 0.84, "r²SCAN": 0.72}, "phonon_energy_meV": {"HSE06": 81, "DD-r²SCAN": 83, "HISS": 85, "r²SCAN": 78}, "Huang_Rhys_factor": {"HSE06": 8.7, "DD-r²SCAN": 9.1, "HISS": 9.3, "r²SCAN": 8.4}}, {"charge": -1, "net_spin_μB": 1, "structure_in_HSE06": "One H lies between the sites, with 1 Ti at 1.73 Å and 2 Al at 1.79 Å. One Ti lies on a 4-fold site of Al, with 1 H at 1.73 Å and 4 N at 2.00 to 2.13 Å. Those two atoms are 1.73 Å apart.", "relaxation_energy_eV": {"HSE06": 0.77, "DD-r²SCAN": 0.81, "HISS": 0.85, "r²SCAN": 0.71}, "phonon_energy_meV": {"HSE06": 78, "DD-r²SCAN": 79, "HISS": 81, "r²SCAN": 75}, "Huang_Rhys_factor": {"HSE06": 9.0, "DD-r²SCAN": 9.5, "HISS": 9.8, "r²SCAN": 8.6}}], "electron_capture": {"reaction": "Ti_Al–H_i(0) + e⁻ → Ti_Al–H_i(-1)", "centre": "neutral", "energy_released_eV": {"HSE06": 1.45, "DD-r²SCAN": 2.11, "HISS": 2.31, "r²SCAN": 1.09}, "barrier_rests_on_an_extended_curve_in": "HISS", "barrier_on_the_curves_eV": {"r²SCAN": 0.05}, "Marcus's_barrier_eV": {"HSE06": 0.15, "DD-r²SCAN": 0.53, "HISS": 0.63, "r²SCAN": 0.05}, "emitted_light_eV": {"HSE06": 0.68, "DD-r²SCAN": 1.3, "HISS": 1.46, "r²SCAN": 0.38}, "its_width_at_0_K_eV": {"DD-r²SCAN": 0.63, "HISS": 0.65}, "absorbed_light_that_frees_the_carrier_eV": {"HSE06": 2.21, "DD-r²SCAN": 2.92, "HISS": 3.15, "r²SCAN": 1.81}, "direct_multiphonon_cross_section_at_300_K_cm²": {"HSE06": 5e-18, "DD-r²SCAN": 3.6e-20, "HISS": 1.2e-20, "r²SCAN": 2.3e-17}, "its_range_among_the_hybrids_in_decades": 2.6, "in_HSE06": {"coupling_eV_per_u½Å": 0.0075, "coupling_taken_at": "Ti_Al–H_i(-1)", "Sommerfeld_factor_at_300_K": 1.0, "coefficient_at_300_K_cm³_per_s": 1.1e-10, "cross_section_cm²": {"150 K": 6.4e-18, "450 K": 5.1e-18}, "its_activation_energy_near_300_K_eV": 0.0}}, "hole_capture": {"reaction": "Ti_Al–H_i(-1) + h⁺ → Ti_Al–H_i(0)", "centre": "attractive", "energy_released_eV": {"HSE06": 4.15, "DD-r²SCAN": 4.54, "HISS": 4.31, "r²SCAN": 3.82}, "barrier_on_the_curves_eV": {"HSE06": "over 2.5", "DD-r²SCAN": "over 2.5", "HISS": "over 2.5", "r²SCAN": "over 2.5"}, "Marcus's_barrier_eV": {"HSE06": "over 2.5", "DD-r²SCAN": "over 2.5", "HISS": "over 2.5", "r²SCAN": "over 2.5"}, "emitted_light_eV": {"HSE06": 3.38, "DD-r²SCAN": 3.73, "HISS": 3.47, "r²SCAN": 3.1}, "its_width_at_0_K_eV": {"HSE06": 0.6, "DD-r²SCAN": 0.62, "HISS": 0.64, "r²SCAN": 0.58}, "absorbed_light_that_frees_the_carrier_eV": {"HSE06": 4.91, "DD-r²SCAN": 5.34, "HISS": 5.16, "r²SCAN": 4.53}, "doubts_on_the_cross_section": "In HSE06 the capture releases over three times its relaxation energy, where one vibration gives far too little, and other routes usually take over. An attractive centre often captures much faster through its hydrogen-like states.", "direct_multiphonon_cross_section_at_300_K_cm²": {"HSE06": "under 1e-24", "DD-r²SCAN": "under 1e-24", "HISS": "under 1e-24", "r²SCAN": "under 1e-24"}, "in_HSE06": {"coupling_eV_per_u½Å": 0.006, "coupling_taken_at": "Ti_Al–H_i(0)", "Sommerfeld_factor_at_300_K": 16.0}}, "agreement_between_methods": {"the_level_lies": {"in the gap's upper half": "HSE06, DD-r²SCAN, HISS and r²SCAN"}, "the_lower_barrier_on_the_curves_is": {"the electron's": "HSE06, DD-r²SCAN, HISS and r²SCAN"}, "the_electron's_capture_is": {"inverted": "HSE06, DD-r²SCAN, HISS and r²SCAN"}, "the_hole's_capture_is": {"inverted": "HSE06, DD-r²SCAN, HISS and r²SCAN"}, "range_of_λ_among_the_hybrids_as_percent_of_its_mean": 10}, "atoms_in_HSE06": {"orbital_that_takes_the_carrier": "By Löwdin's projections at x = 0.5 and one k-point, which can make like atoms differ, it has 84% on Ti1 (mostly d), and 0% on the half of the atoms that is furthest from the defect.", "bonds_and_near_distances_that_change_most_Å_from_0_to_-1": ["N3–Ti1 1.970 → 2.086", "N4–Ti1 2.039 → 2.126", "N1–Ti1 1.927 → 1.996", "N2–Ti1 1.928 → 1.996", "Al2–H1 1.850 → 1.790", "Al1–H1 1.850 → 1.791"], "columns": "atom | place at x = 0, in Å from the defect's middle | move to x = 1, in Å | moments at x = 0 and 1, in μB | Bader charges likewise", "nearest_atoms": ["H1 | 0.00 -0.80 0.31 | 0.00 -0.04 -0.04 | 0.00 0.01 | -0.65 -0.72", "Ti1 | 0.00 0.80 -0.31 | 0.00 -0.01 -0.03 | 0.00 0.81 | 2.10 1.81", "Al1 | 1.48 -1.73 -0.27 | -0.02 0.02 -0.01 | 0.00 0.01 | 2.49 2.49", "Al2 | -1.48 -1.73 -0.27 | 0.02 0.03 -0.01 | 0.00 0.01 | 2.49 2.49", "N1 | 1.65 0.05 -0.97 | 0.09 -0.02 -0.01 | 0.00 0.01 | -2.21 -2.31", "N2 | -1.65 0.05 -0.97 | -0.09 -0.02 -0.01 | 0.00 0.01 | -2.21 -2.31", "N3 | 0.00 0.97 1.65 | 0.00 -0.01 0.08 | 0.00 0.02 | -2.23 -2.34", "N4 | 0.00 2.75 -0.88 | 0.00 0.07 -0.04 | 0.00 0.02 | -2.32 -2.38", "N5 | 1.57 -1.77 1.64 | 0.00 -0.01 0.01 | 0.00 0.00 | -2.47 -2.47", "N6 | -1.58 -1.77 1.64 | 0.00 -0.01 0.01 | 0.00 0.00 | -2.47 -2.47", "N7 | 0.00 -2.72 -0.94 | 0.00 -0.02 -0.01 | 0.00 0.00 | -2.47 -2.47"]}, "curves_in_HSE06": {"columns": "x | Q in u½Å | the cell's energy in eV above its own minimum, of Ti_Al–H_i(0) | of Ti_Al–H_i(-1). Brackets mark a point that the curve leaves out, as one charge's electrons are changing their state there or before it, and a dash one that wasn't obtained.", "points": ["-1.97 | -1.71 | 2.615 | –", "-1.47 | -1.28 | 1.413 | –", "-0.98 | -0.85 | 0.611 | (2.260)", "-0.49 | -0.42 | 0.147 | 1.271", "0.00 | 0.00 | 0.000 | 0.565", "0.25 | 0.22 | 0.037 | 0.315", "0.50 | 0.43 | 0.146 | 0.139", "0.75 | 0.65 | 0.323 | 0.034", "1.00 | 0.87 | 0.566 | 0.000", "1.50 | 1.31 | 1.245 | 0.136", "2.06 | 1.79 | 2.274 | 0.592", "2.65 | 2.30 | 3.631 | 1.391", "3.27 | 2.85 | 5.374 | 2.589"]}, "host_crystal": {"primitive_cell_Å": ["3.1071 0.0000 0.0000", "-1.5536 2.6908 0.0000", "0.0000 0.0000 4.9789"], "supercell_matrix": [[-4, 0, 0], [1, -2, 2], [2, 5, 0]], "nearest_image_Å": 12.4, "means_over_directions_in_r²SCAN": {"optical_permittivity": 4.24, "static_permittivity": 8.23, "mean_longitudinal_optical_phonon_meV": 113}, "masses_of_one_band_and_valley_in_HSE06": {"electron": {"density_of_states": 0.3, "harmonic_mean": 0.3}, "hole": {"density_of_states": 1.6, "harmonic_mean": 0.64}}}, "run_times": ["HSE06 relaxation and search for lower electronic states in our DFT code, 3 runs (161 atoms): 24 to 32 s each on one H100.", "HSE06 in our DFT code: both charges' relaxations, the points of both curves, and the searches for lower electronic states (161 atoms): 153 s on one H100.", "HSE06 relaxation of the perfect supercell, and band edges in the primitive cell, in our DFT code (160 atoms): 16 s on one H200.", "HSE06 electron–phonon couplings with the band edges in our DFT code (161 atoms): 97 s on one H100.", "DD-r²SCAN in our DFT code: both charges' relaxations, the points of both curves, and the searches for lower electronic states (161 atoms): 185 s on one H100.", "DD-r²SCAN relaxation of the perfect supercell, and band edges in the primitive cell, in our DFT code (160 atoms): 17 s on one H200.", "HISS in our DFT code: both charges' relaxations, the points of both curves, and the searches for lower electronic states (161 atoms): 250 s on one H100.", "HISS relaxation of the perfect supercell, and band edges in the primitive cell, in our DFT code (160 atoms): 34 s on one H200.", "r²SCAN in our DFT code: both charges' relaxations, the points of both curves, and the searches for lower electronic states (161 atoms): 802 s on 32 vCPUs (Intel Xeon Platinum 8488C).", "r²SCAN relaxation of the perfect supercell, and band edges in the primitive cell, in our DFT code (160 atoms): 12 s on one H200."]}